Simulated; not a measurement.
{"formula": "Ti4SnC2As", "space_group": "P-6m2", "property": "Bader charges", "method": {"name": "r²SCAN, with Bader's analysis of the density", "program": "our DFT code", "known_error": "In our tests on over 100 crystals, our DFT code's and VASP's mean charges of an element differed by 0.01 e in the median, and by about 0.3 e at most, in perchlorates, where our DFT code's match a calculation with all the electrons."}, "notes": ["Sites are numbered by element in the order of the structure's list, and are given only where an element's atoms differ by 0.05 e or more.", "A Bader charge is not an oxidation state: in a salt it's usually smaller, and in an alloy it also counts how the atoms share the space.", "Our own script averages the atoms' charges, and gives any maximum of the density on a bond between two like atoms of a non-metal or metalloid to those atoms.", "Electrons between the atoms, as in an electride, count as an atom's unless the density has a maximum there.", "The values leave out spin–orbit coupling."], "values": {"mean_charges_e": {"Ti": 1.55, "Sn": -0.88, "C": -2.06, "As": -1.19}, "charges_of_unlike_sites_e": {"Ti1": 1.59, "Ti2": 1.5}, "mean_basin_volumes_Å3": {"Ti": 9.4, "Sn": 26.3, "C": 13.9, "As": 20.9}}, "structure": {"cell": {"a": 3.189, "c": 12.791}, "sites": [["Ti", "2g", 0, 0, 0.3566], ["Ti", "2h", "1/3", "2/3", 0.1812], ["Sn", "1a", 0, 0, 0], ["C", "2i", "2/3", "1/3", 0.2668], ["As", "1d", "1/3", "2/3", 0.5]], "relaxed_in": "r²SCAN", "starting_structure": "a calculated one from the Open Quantum Materials Database"}, "ground_state": {"method": "r²SCAN", "program": "our DFT code", "energy_above_hull_meV_per_atom": 20, "magnetic_order": "none"}, "run_times": {"this_property": ["Our DFT code, r²SCAN single point with Bader charges (8 atoms, 1,024 k-points): 28 s on 4 vCPUs (AMD EPYC)."]}}